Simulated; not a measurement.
{"formula": "B4C", "space_group": "Cm", "property": "a dopant's or impurity's charge states, levels and formation energy", "of": {"defect": "interstitial Na"}, "series": ["Guests between the atoms in B4C (Cm)", "Na between the atoms in different crystals"], "results": {"r²SCAN": {"method": {"name": "r²SCAN supercell at one k-point, searched from several starting structures in PBEsol, corrected for its size, and set against HSE06's band edges, with the energies of the states that are stable or nearly so from a larger supercell of 315 atoms", "program": "VASP 6.6.1 for the supercells and the alignment of the band edges, and our DFT code for the host's permittivities, gap in HSE06 and competing phases, with our own scripts for the search, the relaxations and the size correction", "known_error": "As it's run here, against 10 measured levels of interstitials (all in Si or Ge), this method was 0.08 eV off on average, or 7% of the gap (18% at worst), where guessing mid-gap is 27% off. Any that it didn't find in the gap (2) count as at its edge. That passed our mark. The tests of the method as it's run here weren't blind: the calculation, and our rules for which values count, were refined after results on those cases had been seen, though nothing was fitted to them. Formation energies were checked only for 8 interstitial 3d metals in Si, and were 0.43 eV (16%) from measured ones on average, and mostly too low.", "formation_energies": "They are VASP's, all raised by 0.01 eV, which is our DFT code's difference from it on single points at a charge of +1, each with its own elements. That is because VASP's PAW files here are lighter."}, "values": {"host_band_gap_in_HSE06_eV": 3.8, "stable_charges": [1], "further_charges_may_be_stable": true, "transition_levels": [], "formation_energy_with_fermi_level_at_valence_band_top_eV": {"+1": 3.69}, "formation_energy_with_fermi_level_in_mid_gap_eV": 5.59, "growth_for_these_energies": {"favours_the_defect": "most", "chemical_potentials_from_elements_at_0_K_eV": {"Na": -0.96}, "in_equilibrium_with": ["elemental C", "solid NaB₁₃C₂ (structure by analogy)"]}}, "bader_charges": {"method": "Bader's partition of r²SCAN's density in our DFT code, on VASP's structures and spins, in units of e. They are usually much smaller than formal charges.", "by_the_cell's_charge": {"+1": {"guest": 0.77, "nearest_neighbours": [{"element": "B", "count": 8, "mean_charge": 0.24, "in_the_perfect_crystal": 0.43}, {"element": "C", "count": 2, "mean_charge": -2.28, "in_the_perfect_crystal": -2.35}]}, "−1": {"guest": 0.77, "nearest_neighbours": [{"element": "B", "count": 8, "mean_charge": 0.33, "in_the_perfect_crystal": 0.49}, {"element": "C", "count": 3, "mean_charge": -2.54, "in_the_perfect_crystal": -2.45}]}}}, "second_code": {"method": "Our DFT code repeated the stable states in r²SCAN as single points on VASP's structures and spins, with its own PAW files and its own energies of the elements. It then searched each for a lower electronic state, with the spin free and the atoms held. The structures, the band edges, any change in a larger supercell and any hydrogen-like estimate are taken from the first calculation, so those aren't checked.", "formation_energy_from_the_elements_in_mid_gap": {"VASP_eV": 4.63, "dft_eV": 4.63, "difference_as_percent": 0.2}, "search_by_charge": {"+1": "It found no state more than 0.05 eV lower.", "−1": "It found no state more than 0.05 eV lower."}}}, "HSE06": {"method": {"name": "HSE06 supercell at one k-point, with the atoms relaxed from where r²SCAN left them after a search in PBEsol, and corrected for its size, with r²SCAN's changes of energy in a larger supercell of 315 atoms", "program": "Our DFT code, after the semilocal runs in VASP 6.6.1, with our own scripts for the search, the relaxations and the size correction", "known_error": "As it's run here, against 9 measured levels of interstitials (all in Si or Ge), this method was 0.13 eV off on average, or 12% of the gap (28% at worst), where guessing mid-gap is 26% off. Any that it didn't find in the gap (2) count as at its edge. That missed our pass mark, since it lacked over a fifth of the levels. It gave no value for 1 more. The tests of the method as it's run here weren't blind: the calculation, and our rules for which values count, were refined after results on those cases had been seen, though nothing was fitted to them."}, "values": {"host_band_gap_eV": 3.81, "stable_charges": [1], "further_charges_may_be_stable": true, "transition_levels": []}}, "DD-RSH-CAM": {"method": {"name": "DD-RSH-CAM supercell at one k-point, with the atoms relaxed from where r²SCAN left them after a search in PBEsol, and corrected for its size, with r²SCAN's changes of energy in a larger supercell of 315 atoms", "program": "Our DFT code, after the semilocal runs in VASP 6.6.1, with our own scripts for the search, the relaxations and the size correction", "known_error": "As it's run here, against 9 measured levels of interstitials (all in Si or Ge), this method was 0.23 eV off on average, or 20% of the gap (54% at worst), and mostly too high, where guessing mid-gap is 26% off. Any that it didn't find in the gap (2) count as at its edge. That missed our pass mark, since it lacked over a fifth of the levels. It gave no value for 1 more. The tests of the method as it's run here weren't blind: the calculation, and our rules for which values count, were refined after results on those cases had been seen, though nothing was fitted to them."}, "values": {"host_band_gap_eV": 4.02, "stable_charges": [1], "further_charges_may_be_stable": true, "transition_levels": []}}}, "agreement": "The functionals r²SCAN, HSE06 and DD-RSH-CAM agree that this defect can turn positive (a donor level), and that it is stable at a charge of +1. A level counts here however deep it is, and needn't dope the crystal. Further charges may be stable in each. These results aren't independent: the hybrids start from r²SCAN's structures and spins, or from each other's, and try no other charge, and r²SCAN takes HSE06's band edges.", "formation_energy_from_the_elements_in_mid_gap": {"about": "The guest comes from its element at 0 K, and any atom that it replaces returns to its own, so no compound limits their chemical potentials. The Fermi level is in the middle of HSE06's gap, and each method has its own lowest charge there. The elements have r²SCAN's structures and magnetic orders in each method, but for weak moments and moves worth under 0.05 eV, and any change that r²SCAN found in a larger supercell is added in each. Unless it's noted otherwise, the r²SCAN and rev-vdW-DF2 values are VASP's, shifted by our DFT code's difference from it on single points in r²SCAN. The HSE06 value comes from the same code and supercells as its levels, with no dispersion forces. The rev-vdW-DF2 value comes from single points in VASP on r²SCAN's structures and spins, at each charge within 0.5 eV of the lowest in r²SCAN. HSE06's and rev-vdW-DF2's formation energies haven't been checked against measurements.", "r²SCAN": {"program": "VASP, shifted towards our DFT code", "charge": 1, "energy_eV": 4.63}, "HSE06": {"program": "our DFT code", "charge": 1, "energy_eV": 4.81, "by_charge_with_fermi_level_at_valence_band_top_eV": {"+1": 2.9}}, "rev-vdW-DF2": {"program": "VASP, shifted towards our DFT code", "charge": 1, "energy_eV": 4.74}, "agreement": {"on_the_sign": "they agree", "spread_eV": 0.18, "spread_as_percent_of_the_mean_size": 4}}, "explaining_quantities": {"about": "These are for the first supercell, and the charges that came out stable, except those whose energy is only an estimate. Each functional relaxes from the last one's structure, and stops once it's predicted to gain under 8 meV more (16 in r²SCAN, after its first step), so distances may be a few hundredths of an Å off its own minimum, or still the last one's. One k-point can split bonds that should be equal, by as much as 6% for a soft centre in a narrow gap, and so a splitting of that size doesn't show a real distortion. A guest's move off its site may be false too. Orbitals are Kohn–Sham ones at the supercell's one k-point, which misses the band edges, and count from that functional's own valence-band top with no correction for the cell's charge, so they aren't transition levels. The nearest atoms needn't all be bonded.", "host_band_edges_on_r²SCAN's_structure_with_the_mean_potentials_aligned": {"r²SCAN": {"valence_band_top_eV": 0.0, "conduction_band_bottom_eV": 3.24}, "HSE06": {"valence_band_top_eV": -0.43, "conduction_band_bottom_eV": 3.37}}, "host_static_permittivity_in_r²SCAN_principal_values": [7.3, 8.0, 8.2], "r²SCAN": {"moments_and_shares": "within VASP's atomic spheres", "by_charge": {"+1": {"nearest_atoms_Å": {"C": [1.91, 2.09], "B": [2.06, 2.06, 2.15, 2.21, 2.22, 2.26, 2.26, 2.26]}, "largest_move_of_a_host_atom_Å": 0.22, "the_cell's_moment_μB": 0, "highest_filled_orbital": {"eV": -0.43, "percent_on_the_guest": 0}, "lowest_empty_orbital": {"eV": 3.3, "percent_on_the_guest": 0}}, "-1": {"is_settled": false, "nearest_atoms_Å": {"B": [2.0, 2.07, 2.14, 2.17, 2.23, 2.23, 2.33, 2.33, 2.45], "C": [2.14, 2.16, 2.33]}, "largest_move_of_a_host_atom_Å": 0.8, "the_cell's_moment_μB": 0, "highest_filled_orbital": {"eV": 1.12, "percent_on_the_guest": 1}, "lowest_empty_orbital": {"eV": 3.16, "percent_on_the_guest": 0}}}}, "HSE06": {"moments_and_shares": "Hirshfeld's and Voronoi's, in our DFT code", "by_charge": {"+1": {"nearest_atoms_Å": {"C": [1.92, 2.09], "B": [2.05, 2.06, 2.15, 2.21, 2.22, 2.25, 2.25, 2.26]}, "largest_move_of_a_host_atom_Å": 0.23, "the_cell's_moment_μB": 0, "highest_filled_orbital": {"eV": -0.5, "percent_on_the_guest": 0}, "lowest_empty_orbital": {"eV": 3.91, "percent_on_the_guest": 0}}, "-1": {"is_settled": false, "nearest_atoms_Å": {"B": [2.0, 2.08, 2.13, 2.17, 2.23, 2.24, 2.33, 2.33, 2.46], "C": [2.13, 2.16, 2.33]}, "largest_move_of_a_host_atom_Å": 0.79, "the_cell's_moment_μB": 0, "highest_filled_orbital": {"eV": 1.13, "percent_on_the_guest": 2}, "lowest_empty_orbital": {"eV": 3.77, "percent_on_the_guest": 1}}}}, "DD-RSH-CAM": {"moments_and_shares": "Hirshfeld's and Voronoi's, in our DFT code", "by_charge": {"+1": {"nearest_atoms_Å": {"C": [1.91, 2.09], "B": [2.05, 2.05, 2.15, 2.21, 2.22, 2.25, 2.25, 2.25]}, "largest_move_of_a_host_atom_Å": 0.23, "the_cell's_moment_μB": 0, "highest_filled_orbital": {"eV": -0.5, "percent_on_the_guest": 0}, "lowest_empty_orbital": {"eV": 4.12, "percent_on_the_guest": 0}}, "-1": {"is_settled": false, "nearest_atoms_Å": {"B": [2.01, 2.08, 2.13, 2.17, 2.22, 2.24, 2.33, 2.33, 2.46], "C": [2.13, 2.15, 2.33]}, "largest_move_of_a_host_atom_Å": 0.79, "the_cell's_moment_μB": 0, "highest_filled_orbital": {"eV": 1.11, "percent_on_the_guest": 2}, "lowest_empty_orbital": {"eV": 3.97, "percent_on_the_guest": 1}}, "-3": {"is_settled": false, "nearest_atoms_Å": {"B": [2.03, 2.08, 2.1, 2.17, 2.24, 2.27, 2.32, 2.4], "C": [2.09, 2.22, 2.38]}, "largest_move_of_a_host_atom_Å": 0.98, "the_cell's_moment_μB": 0, "highest_filled_orbital": {"eV": 2.06, "percent_on_the_guest": 1}, "lowest_empty_orbital": {"eV": 4.11, "percent_on_the_guest": 1}}}}}, "structure": {"host": {"relaxed_in": "r²SCAN", "relaxed_by": "our DFT code", "cell": {"a": 8.752, "b": 5.594, "c": 5.045, "beta": 118.81}, "sites": [["B", "2a", 0, 0, 0], ["B", "2a", 0.1853, 0, 0.6569], ["B", "2a", 0.3835, 0, 0.6313], ["B", "2a", 0.694, 0, 0.8085], ["B", "4b", 0.0249, 0.1624, 0.324], ["B", "4b", 0.1327, 0.2567, 0.1186], ["B", "4b", 0.251, 0.2543, 0.5142], ["B", "4b", 0.3567, 0.1609, 0.3041], ["C", "2a", 0.1965, 0, 0.9944], ["C", "2a", 0.5729, 0, 0.9234], ["C", "2a", 0.8176, 0, 0.701]], "starting_structure": "a calculated one from the Alexandria database"}, "defect_in_r²SCAN": {"supercell_vectors_Å": [[-4.862, 0.0, 8.841], [-8.752, -5.594, 0.0], [8.752, -5.594, 0.0]], "the_16_nearest_atoms_from_the_guest_by_charge_Å": {"+1": [["C", 1.75, 0.01, -0.75], ["B", -1.4, -0.97, 1.16], ["B", -1.4, 0.98, 1.15], ["C", -2.06, 0.01, -0.34], ["B", 0.7, 0.01, -2.03], ["B", 1.72, -1.38, 0.17], ["B", 1.72, 1.4, 0.17], ["B", 0.13, -1.93, 1.16], ["B", -1.26, 0.01, -1.88], ["B", 0.13, 1.93, 1.16], ["B", -0.26, -1.41, -2.46], ["B", -0.27, 1.43, -2.46], ["B", 0.72, -2.79, -0.31], ["B", 0.72, 2.8, -0.31], ["B", 1.68, -1.36, 1.95], ["B", 1.68, 1.38, 1.95]], "-1, not settled": [["B", -0.97, -0.36, 1.71], ["B", -0.8, 0.99, -1.64], ["C", -1.46, 1.54, -0.26], ["B", 0.56, -1.19, 1.69], ["C", 1.99, 0.8, -0.3], ["B", 1.07, 0.85, -1.68], ["B", 2.06, -0.59, 0.62], ["B", 0.15, -0.59, -2.15], ["C", 0.24, -1.96, -1.23], ["B", 1.15, -2.03, 0.11], ["B", -0.89, 1.68, 1.36], ["B", -1.12, -2.04, -0.76], ["B", -2.33, -0.73, 0.73], ["B", 2.0, 2.17, 0.59], ["B", 0.55, 2.67, 1.53], ["B", -3.06, 0.82, 0.03]]}}}, "notes": {"on all the methods": ["Charges from +1 to −5 were calculated, in a supercell of 120 atoms whose images lie 10.1 Å apart. There, at one mean-value k-point, away from Γ, VASP relaxed 122 defect structures with PBEsol, and then, with r²SCAN, the best at each charge that the defect held. A relaxation stops, often at its first step in the second functional, once it is predicted to gain under 4 meV more in the first or 8 meV in the second (16 after its first step), and that gain is counted. One that runs out of steps may have up to 50 meV left. The size correction (after Kumagai and Oba) uses a static permittivity of 7.3 to 8.2 by axis. Of the structures in PBEsol, 60 began from random places, at charges of +1, 0, −1, −2 and −3, and four of these came to no usable end. Where PBEsol left other forms near the best there, the lowest few were relaxed in r²SCAN too. Last, two in PBEsol began from the best structure of a nearby charge. That stage, with its finds carried to nearby charges, lowered the first supercell's own state by 0.72 eV at −1. Its best at −4 and −5 was so far from stable in PBEsol that it was taken no further.", "Only its likeliest places and some random ones were calculated, so a lower one may have been missed.", "A guest that takes a host atom's site, and leaves that atom between the others, can count as this defect too, but the search often misses such forms. The values aren't compared with those of the two as separate defects, which may cost less.", "Only the nearest neighbours are listed, so longer bonds may be left out.", "Every value leaves out spin–orbit coupling, which in r²SCAN hardly changes the host's gap.", "The host was relaxed with its symmetry kept. On a coarser k-mesh that both codes took, VASP's gap with the supercell's PAW files differs from our DFT code's in HSE06 by −0.003 eV (−0.1%), and in DD-RSH-CAM by −0.001 eV (+0.0%).", "DD-RSH-CAM's share of exact exchange comes from the electronic permittivity in r²SCAN, and wasn't made self-consistent. Fitted to the screening in the random-phase approximation on r²SCAN's bands, its inverse range is 1.51 Å⁻¹.", "The search can still miss a lower structure. In 91 settled defects of a random sample, twelve further random starting structures at each charge that they held lowered the least energy at some Fermi level by over 0.1 eV in 11, in r²SCAN's first supercell. The median of those falls was 0.4 eV (17% of the gap), and the largest 1.9 eV. Counting unstable charges too, 27 of 424 states fell by over 0.1 eV. This record's values include no such further random structures.", "To scale any error here, 0.1 eV is 2.6% of this crystal's gap in HSE06. The tests and other runs of ours that the methods' notes cite mostly used earlier builds of the programs."], "on r²SCAN": ["Aligned by the mean electrostatic potential, HSE06's valence-band top lies 0.43 eV below r²SCAN's, and its conduction-band bottom 0.13 eV above r²SCAN's, whose gap is 3.24 eV with the supercell's settings. Unless it is said below, a deep level stays put while those edges move, so its depth changes by that edge's shift.", "With r²SCAN, VASP also relaxed the states that are stable or nearly so in a larger supercell, of 315 atoms whose images lie 13.3 Å apart, and corrected them likewise. That changed their energies by −0.04 eV at +1, −0.03 eV at 0, −0.05 eV at −1, −0.01 eV at −2 and +0.02 eV at −3. The results include those changes, while the structures are the first cell's. Any other charge takes the change of the nearest one that was repeated. Counting from the valence-band top, the first cell alone gave (+1/−1) at 2.90 eV. Not all of that is settled.", "At a charge of +1, it has 2 C at 1.91 to 2.09 Å and 8 B at 2.06 to 2.26 Å. At a charge of −1, it has 8 B at 2.00 to 2.33 Å and 3 C at 2.14 to 2.33 Å, and one C atom has moved 0.8 Å off its site.", "At a charge of −3 it or the atoms near it can rearrange, but the best such structure that was found misses being stable by 0.25 eV where it comes nearest: it has 8 B at 2.03 to 2.39 Å and 3 C at 2.09 to 2.39 Å, and one C atom has moved 1.0 Å off its site.", "From its element at 0 K, whatever else that would form, it costs 0.96 eV less.", "At a charge of −1 the defect has more electrons than its kind usually holds. The extra electrons may be trapped on the host's atoms beside it, and no run shows whether they would be lower if trapped far away.", "A charge more negative than 0 would be unusual for this defect, and isn't counted. Whether a charge more negative than +1 is stable isn't known, since that turns on an energy that this method can't give.", "These numbers aren't settled, and are only for information. With the Fermi level at the valence-band top, the formation energy came out at 7.13 eV at a charge of 0, 9.47 eV at −1, 13.58 eV at −2 and 17.32 eV at −3. Counted from the valence-band top, the runs put the level (+1/−1) at 2.89 eV.", "HSE06 often makes so wide a gap too narrow, by a few tenths of an eV or, in the widest, by over 2 eV, so levels may lie further from one edge or both than is given, and one just inside the true gap may be missed. The edges' error also passes into the formation energies of charged states, and of those with a shallow or localised carrier.", "The chemical potentials rest on energies at 0 K in r²SCAN, by our DFT code, of the elements, the host and any competing phases, each relaxed within its symmetry and searched for lower magnetic states in small cells. Those phases were picked from lists of known and predicted crystals by earlier calculations and learned potentials' estimates, so one may have been missed. Unmeasured cells that seem to be only the host with a little of the guest weren't counted.", "The potentials depend on a compound of which our lists have no measured structure. If it isn't really so stable, the defect would usually cost less."], "on HSE06": ["Our DFT code then relaxed the perfect cell and five of the defect's structures in HSE06, on the same lattice. The perfect cell's atoms hardly moved. The valence-band top and the gap of 3.81 eV are HSE06's by our DFT code for the crystal's own cell, whose atoms were relaxed likewise, but on a k-mesh and with its symmetry kept. That widened the gap by 0.01 eV.", "The study in r²SCAN has these doubts. A charge more negative than 0 would be unusual for this defect, and isn't counted. Whether a charge more negative than +1 is stable isn't known, since that turns on an energy that this method can't give. The hybrid started only from its structures, so a level beside a charge of −1 isn't settled here either.", "At each structure's end our DFT code searched for a lower electronic state, with the net spin free. The atoms were held in that search, so it can miss a state that is lower only once they have moved. For the states that count it found none more than 0.03 eV lower.", "With r²SCAN, VASP also relaxed the states that are stable or nearly so in a larger supercell, of 315 atoms whose images lie 13.3 Å apart, and corrected them likewise. That changed their energies by −0.04 eV at +1, −0.03 eV at 0, −0.05 eV at −1, −0.01 eV at −2 and +0.02 eV at −3. HSE06 wasn't run in that cell, and its energies at those charges are given the same changes. Any other charge takes the change of the nearest one that was repeated.", "As the Fermi level rises through the gap, the defect's charge seems to go from +1 to −1. (+1/−1) isn't settled, and came out 2.84 eV above the valence-band top and 0.97 eV below the conduction-band bottom. It takes more than one electron at once (negative U), and there the charge 0 lies 0.65 eV higher.", "Counting from the valence-band top, the study from r²SCAN's energies, in HSE06's gap of 3.80 eV on r²SCAN's structure, has (+1/−1) at 2.89 eV. Not all of that study's levels are settled.", "At a charge of +1, it has 2 C at 1.92 to 2.09 Å and 8 B at 2.05 to 2.26 Å. At a charge of −1, it has 8 B at 2.00 to 2.33 Å and 3 C at 2.13 to 2.33 Å, and one C atom has moved 0.8 Å off its site.", "At a charge of −3 it can rearrange, but the best such structure that was found misses being stable by 0.13 eV where it comes nearest: it has 8 B at 2.03 to 2.40 Å and 3 C at 2.09 to 2.39 Å, and one C atom has moved 1.0 Å off its site.", "The defect's own relaxation in HSE06 gained 0.01 eV at +1, 0.01 eV at 0, 0.01 eV at −1, 0.01 eV at −2 and 0.01 eV at −3.", "At a charge of −1 the defect has more electrons than its kind usually holds. The extra electrons may be trapped on the host's atoms beside it, and no run shows whether they would be lower if trapped far away.", "HSE06 often makes so wide a gap too narrow, by a few tenths of an eV or, in the widest, by over 2 eV, so levels may lie further from one edge or both than is given, and one just inside the true gap may be missed."], "on DD-RSH-CAM": ["Our DFT code then relaxed the perfect cell and five of the defect's structures in DD-RSH-CAM, on the same lattice. The perfect cell's atoms hardly moved. The valence-band top and the gap of 4.02 eV are DD-RSH-CAM's by our DFT code for the crystal's own cell, whose atoms were relaxed likewise, but on a k-mesh and with its symmetry kept. That narrowed the gap by 0.01 eV. DD-RSH-CAM's share of exact exchange falls from 100% at short range to 15% at long range, which is the inverse of the crystal's electronic permittivity, and is half way between at 0.3 Å.", "The study in r²SCAN has these doubts. A charge more negative than 0 would be unusual for this defect, and isn't counted. Whether a charge more negative than +1 is stable isn't known, since that turns on an energy that this method can't give. The hybrid started only from its structures, so a level beside a charge of −1 isn't settled here either.", "At each structure's end our DFT code searched for a lower electronic state, with the net spin free. The atoms were held in that search, so it can miss a state that is lower only once they have moved. For the states that count it found none more than 0.03 eV lower.", "With r²SCAN, VASP also relaxed the states that are stable or nearly so in a larger supercell, of 315 atoms whose images lie 13.3 Å apart, and corrected them likewise. That changed their energies by −0.04 eV at +1, −0.03 eV at 0, −0.05 eV at −1, −0.01 eV at −2 and +0.02 eV at −3. DD-RSH-CAM wasn't run in that cell, and its energies at those charges are given the same changes. Any other charge takes the change of the nearest one that was repeated.", "As the Fermi level rises through the gap, the defect's charge seems to go from +1 to −1, then −3. (+1/−1) isn't settled, and came out 2.94 eV above the valence-band top and 1.07 eV below the conduction-band bottom. It takes more than one electron at once (negative U), and there the charge 0 lies 0.65 eV higher. (−1/−3) isn't settled, and came out 3.97 eV above the valence-band top and 0.04 eV below the conduction-band bottom. It takes more than one electron at once (negative U), and there the charge −2 lies 0.24 eV higher.", "Counting from the valence-band top, the study from r²SCAN's energies, in HSE06's gap of 3.8 eV, has (+1/−1) at 2.89 eV. That puts (+1/−1) 0.91 eV below HSE06's conduction-band bottom. Not all of that study's levels are settled.", "At a charge of +1, it has 2 C at 1.91 to 2.09 Å and 8 B at 2.05 to 2.25 Å. At a charge of −1, it has 8 B at 2.01 to 2.33 Å and 3 C at 2.13 to 2.33 Å, and one C atom has moved 0.8 Å off its site. At a charge of −3, it has 8 B at 2.03 to 2.40 Å and 3 C at 2.09 to 2.38 Å, and one C atom has moved 1.0 Å off its site.", "The defect's own relaxation in DD-RSH-CAM gained 0.01 eV at +1, 0.01 eV at 0, 0.01 eV at −1, 0.01 eV at −2 and 0.01 eV at −3.", "The following capture's numbers are only for information, and aren't settled, since one of its two states isn't counted as stable. At a charge of −3 the defect can capture a hole from the valence-band top, which frees 3.74 eV. The atoms then move, by 1.2 amu^½ Å in mass-weighted distance, and give 0.37 eV to phonons, so the emission peaks at 3.37 eV. By the forces that set off that motion, the phonons' mean energy is 68 meV, and so the Huang–Rhys factor is 5.4. That makes the band 0.37 eV wide at half its height in the cold, and 0.40 eV at 300 K. The two states' parabolas cross 7.8 eV up, which is the classical barrier to capture without light. Any error in DD-RSH-CAM's gap passes into these energies. This capture is at the level (−2/−3), 3.74 eV above the valence-band top and 0.28 eV below the conduction-band bottom. That isn't among the levels above, since the state at a charge of −2 misses being stable by 0.24 eV where it comes nearest. In that state, with one unpaired electron, it has 8 B at 2.03 to 2.35 Å and 3 C at 2.10 to 2.33 Å, and one C atom has moved 1.0 Å off its site.", "That near the conduction-band bottom, and at so high a charge, (−1/−3) may not lie in the gap at all, given the error of the correction for the cell's size. At a charge of −1 or −3 the defect has more electrons than its kind usually holds. The extra electrons may be trapped on the host's atoms beside it, and no run shows whether they would be lower if trapped far away."]}, "run_times": ["HSE06 single point, with a search for lower states, in our DFT code (120 atoms): 15 s on one H200.", "HSE06 relaxation, with a search for lower states, in our DFT code, 4 runs (120 to 121 atoms): 9 to 24 s each on one H200.", "HSE06 band edges of the host in our DFT code (15 atoms): 17 s on 16 vCPUs (AMD EPYC).", "HSE06 relaxation of the host's own cell in our DFT code (15 atoms): 28 s on 8 vCPUs (AMD EPYC).", "HSE06 band edges of the host in our DFT code (15 atoms): 174 s on 8 vCPUs (Intel Xeon).", "HSE06 relaxation, with a search for lower states, in our DFT code, 2 runs (121 atoms): 573 to 1,069 s each on 8 vCPUs (Intel Xeon).", "DD-RSH-CAM single point, with a search for lower states, in our DFT code (120 atoms): 19 s on one H200.", "DD-RSH-CAM relaxation, with a search for lower states, in our DFT code, 4 runs (120 to 121 atoms): 11 to 31 s each on one H200.", "DD-RSH-CAM band edges of the host in our DFT code (15 atoms): 22 s on 16 vCPUs (AMD EPYC).", "DD-RSH-CAM relaxation of the host's own cell in our DFT code (15 atoms): 44 s on 8 vCPUs (AMD EPYC).", "DD-RSH-CAM band edges of the host in our DFT code (15 atoms): 63 s on 8 vCPUs (AMD EPYC).", "DD-RSH-CAM relaxation, with a search for lower states, in our DFT code, 2 runs (121 atoms): 536 to 1,336 s each on 8 vCPUs (Intel Xeon).", "DD-RSH-CAM single point, with a search for lower states, in our DFT code (121 atoms): 312 s on 8 vCPUs (AMD EPYC).", "HSE06 single point of a reference in our DFT code (1 atoms): 16 s on 8 vCPUs (AMD EPYC).", "r²SCAN single point, with a search for lower states, in our DFT code, 3 runs (120 to 121 atoms): 65 to 78 s each on 8 vCPUs (Intel Xeon).", "r²SCAN single point of a reference in our DFT code (1 atoms): 5 s on 8 vCPUs (Intel Xeon)."]}